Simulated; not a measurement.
{"formula": "ZnW2O6", "space_group": "Cc", "property": "phonon spectrum", "method": {"name": "harmonic phonons by finite displacements in r²SCAN+U", "program": "Our DFT code for the forces and phonopy 4.13 for the dynamical matrices, with our own scripts for the force constants, their interpolation and the sums", "known_error": "In our tests of r²SCAN, 11 of 136 crystals with a measured structure had an imaginary mode, and in 7 crystals whose lowest mode was at 20i to 73i cm⁻¹, VASP's lay within 9 cm⁻¹ of it. Those tests had phonopy's usual interpolation, and not this one, which hasn't been tested against measurement. It's least sure for the softest sound waves, which it can make too stiff or too soft, above all in layers, chains or molecules."}, "notes": ["The LO–TO splitting is from Born charges and ε∞ found by perturbation theory in our DFT code with PBEsol+U, on the crystal as relaxed in PBEsol+U, with a U of 6.2 eV on W, so the longitudinal modes and the highest frequency are less sure than the rest.", "The optical frequencies at Γ are without the shift of the longitudinal modes.", "The zone's boundary is listed only where a wave doubles the cell.", "The forces are those of its calculated ferrimagnetic order at 0 K.", "A negative frequency is an imaginary one.", "Wavevectors q are in the reciprocal axes of the conventional cell. After ≡ comes the shortest equivalent one.", "The values leave out spin–orbit coupling.", "The remaining notes are on the crystal's structure and ground state.", "The gap in r²SCAN+U may be too narrow, but a U on Mo or W can also open a gap in a crystal that is really a metal.", "The magnetic orders were compared without spin–orbit coupling, which is strong on W, and can change which is lowest.", "r²SCAN+U can choose the wrong magnetic order, or give one to a crystal that really has none.", "A U can give moments to a compound with one d electron that really has none, as it does the metal SrVO₃, and VO₂, whose ions really pair.", "With a U, an order of the d orbitals can distort a crystal far more than it really does."], "caution": "Some of these results are doubtful; see the notes after them.", "values": {"has_imaginary_modes": null, "highest_frequency_cm-1": 886, "optical_frequencies_at_gamma_cm-1": [49, 55, 69, 83, 86, 91, 91, 97, 102, 102, 106, 107, 115, 127, 128, 136, 140, 141, 146, 166, 172, 173, 183, 191, 197, 197, 203, 208, 214, 214, 221, 226, 228, 233, 243, 244, 244, 250, 253, 259, 262, 267, 268, 271, 278, 283, 287, 288, 290, 294, 303, 309, 312, 315, 321, 335, 341, 342, 349, 364, 365, 371, 377, 385, 389, 394, 405, 409, 412, 419, 420, 425, 432, 434, 444, 454, 468, 478, 483, 506, 510, 516, 527, 532, 536, 543, 558, 575, 579, 581, 592, 614, 623, 636, 653, 680, 683, 703, 790, 809, 819, 836, 843, 871, 878], "highest_longitudinal_frequency_at_gamma_cm-1": 886, "frequencies_at_zone_boundary_cm-1": {"q = (0, 0, 1/2)": [34, 34, 56, 56, 66, 66, 77, 77, 83, 83, 96, 96, 115, 115, 123, 123, 130, 130, 139, 139, 145, 145, 157, 157, 170, 170, 188, 188, 189, 189, 206, 206, 212, 212, 230, 230, 236, 236, 250, 250, 253, 253, 264, 264, 278, 278, 279, 279, 286, 286, 294, 294, 300, 300, 309, 309, 328, 328, 336, 336, 342, 342, 358, 358, 376, 376, 392, 392, 406, 406, 415, 415, 428, 428, 433, 433, 442, 442, 462, 462, 488, 488, 505, 505, 524, 524, 537, 537, 569, 569, 575, 575, 586, 586, 619, 619, 648, 648, 686, 686, 771, 771, 822, 822, 838, 838, 876, 876], "q = (1, 0, 0) ≡ (0, 1, 0)": [55, 59, 69, 81, 83, 90, 93, 93, 99, 102, 111, 113, 114, 124, 124, 129, 135, 149, 150, 160, 162, 167, 168, 170, 172, 173, 191, 192, 199, 203, 203, 212, 214, 218, 219, 219, 224, 226, 231, 236, 242, 244, 249, 257, 258, 262, 272, 275, 279, 286, 286, 290, 300, 303, 307, 309, 312, 328, 334, 338, 343, 347, 361, 362, 373, 375, 392, 393, 394, 397, 410, 415, 418, 421, 426, 428, 440, 442, 455, 473, 477, 478, 497, 507, 511, 522, 525, 528, 544, 547, 589, 589, 596, 629, 638, 646, 671, 684, 694, 707, 808, 808, 820, 824, 829, 837, 853, 857], "q = (1/2, 1/2, 0)": [55, 63, 71, 74, 79, 80, 88, 97, 103, 104, 108, 110, 113, 119, 122, 127, 131, 133, 140, 146, 146, 162, 167, 171, 175, 177, 185, 189, 190, 193, 194, 202, 213, 216, 220, 224, 231, 236, 243, 245, 249, 250, 258, 259, 262, 267, 270, 279, 280, 286, 290, 295, 301, 306, 313, 322, 330, 332, 337, 339, 344, 349, 350, 355, 368, 378, 384, 393, 397, 404, 412, 417, 419, 425, 428, 432, 438, 443, 458, 468, 483, 489, 493, 511, 518, 524, 530, 536, 541, 557, 568, 572, 618, 631, 640, 642, 652, 665, 687, 704, 788, 795, 804, 816, 841, 845, 863, 868], "q = (1/2, 1/2, 1/2)": [61, 62, 71, 78, 80, 82, 89, 91, 104, 105, 108, 111, 114, 118, 120, 127, 135, 137, 140, 143, 144, 158, 161, 169, 174, 178, 183, 185, 189, 194, 198, 202, 211, 211, 224, 225, 230, 237, 243, 247, 249, 253, 259, 262, 266, 272, 274, 278, 281, 285, 290, 295, 297, 306, 317, 320, 326, 329, 330, 335, 343, 344, 357, 360, 373, 374, 385, 394, 399, 403, 408, 414, 416, 423, 429, 430, 442, 445, 459, 465, 484, 487, 500, 511, 520, 526, 527, 534, 541, 549, 567, 576, 618, 632, 636, 643, 650, 675, 689, 702, 779, 797, 807, 823, 839, 846, 864, 866], "q = (1, 0, 1/2)": [71, 71, 73, 73, 84, 84, 96, 96, 102, 102, 114, 114, 122, 122, 135, 135, 146, 146, 152, 152, 159, 159, 166, 166, 178, 178, 183, 183, 195, 195, 208, 208, 214, 214, 221, 221, 233, 233, 238, 238, 245, 245, 248, 248, 259, 259, 274, 274, 276, 276, 286, 286, 291, 291, 314, 314, 326, 326, 336, 336, 340, 340, 358, 358, 371, 371, 385, 385, 398, 398, 407, 407, 425, 425, 429, 429, 444, 444, 464, 464, 479, 479, 503, 503, 516, 516, 525, 525, 550, 550, 594, 594, 604, 604, 643, 643, 685, 685, 698, 698, 804, 804, 823, 823, 830, 830, 857, 857]}, "dispersion_cm-1": {"(ζ, 0, 0)": {"ζ = 0": [0, 0, 0, 49, 56, 69, 83, 86, 91, 92, 97, 102, 103, 106, 107, 115, 127, "…", 819, 836, 843, 871, 881], "ζ = 1/2*": [57, 64, 68, 74, 80, 87, 88, 91, 100, 102, 107, 109, 110, 113, 118, "…", 821, 834, 840, 865, 871], "ζ = 1": [55, 59, 69, 81, 83, 90, 93, 93, 99, 102, 111, 113, 114, 124, 124, "…", 824, 829, 837, 853, 857]}, "(0, ζ, 0)": {"ζ = 0": [0, 0, 0, 51, 55, 69, 83, 86, 91, 91, 97, 102, 102, 106, 107, 115, 127, "…", 819, 836, 846, 871, 878], "ζ = 1/12*": [-2, 9, 16, 54, 57, 70, 84, 86, 91, 92, 97, 101, 103, 106, 107, "…", 819, 836, 846, 871, 878], "ζ = 1/2*": [34, 53, 78, 80, 81, 88, 92, 93, 97, 100, 105, 106, 110, 113, 118, "…", 822, 834, 845, 862, 870], "ζ = 1": [55, 59, 69, 81, 83, 90, 93, 93, 99, 102, 111, 113, 114, 124, 124, "…", 824, 829, 837, 853, 857]}, "(0, 0, ζ)": {"ζ = 0": [0, 0, 0, 49, 56, 69, 83, 86, 91, 91, 97, 102, 102, 106, 107, 115, 127, 128, "…", 823, 837, 843, 871, 886], "ζ = 1/6*": [-8, 20, 49, 54, 55, 69, 80, 84, 89, 94, 94, 99, 101, 108, 109, "…", 824, 835, 842, 872, 884], "ζ = 1/4*": [-2, 29, 52, 59, 68, 73, 76, 83, 87, 90, 91, 98, 99, 111, 116, "…", 825, 835, 842, 873, 882], "ζ = 1/2": [34, 34, 56, 56, 66, 66, 77, 77, 83, 83, 96, 96, 115, 115, 123, 123, 130, 130, 139, 139, 145, 145, 157, 157, 170, 170, 188, 188, 189, 189, "…", 686, 686, 771, 771, 822, 822, 838, 838, 876, 876]}}, "density_of_states": {"bin_width_cm-1": 50, "percent_of_modes": [1, 8, 10, 9, 10, 11, 8, 7, 8, 4, 6, 3, 4, 3, 0, 2, 4, 2], "percent_imaginary": "<0.1"}, "mean_frequency_cm-1": null, "zero_point_energy_meV_per_atom": null, "vibrational_entropy_J_per_K_mol_atoms": null, "isochoric_heat_capacity_J_per_K_mol_atoms": null}, "structure": {"cell": {"a": 10.15, "b": 11.252, "c": 8.978, "beta": 123.74}, "sites": [["Zn", "4a", 0, 0.1228, 0], ["Zn", "4a", 0.0006, 0.3758, 0.501], ["W", "4a", 0.1022, 0.1296, 0.7409], ["W", "4a", 0.11, 0.3798, 0.2476], ["W", "4a", 0.3559, 0.1254, 0.2555], ["W", "4a", 0.3664, 0.3739, 0.7591], ["O", "4a", 0.0054, 0.4878, 0.3122], ["O", "4a", 0.0061, 0.2376, 0.8207], ["O", "4a", 0.1792, 0.2632, 0.6792], ["O", "4a", 0.1815, 0.2425, 0.1854], ["O", "4a", 0.1845, 0.4886, 0.6801], ["O", "4a", 0.1858, 0.005, 0.1901], ["O", "4a", 0.3085, 0.3733, 0.4961], ["O", "4a", 0.3125, 0.124, 0.0122], ["O", "4a", 0.42, 0.3743, 0.0023], ["O", "4a", 0.4261, 0.1222, 0.4923], ["O", "4a", 0.4917, 0.2391, 0.8108], ["O", "4a", 0.4958, 0.491, 0.3177]], "relaxed_in": "r²SCAN+U (U = 3 eV on W)", "starting_structure": "a calculated one from the Alexandria database"}, "ground_state": {"method": "r²SCAN+U", "program": "our DFT code", "energy_above_hull_meV_per_atom": 105, "magnetic_order": "ferrimagnetic"}, "notes_on_the_results": {"notes": ["The force constants are from frozen waves at 6 distinct wavevectors, on a superlattice that is at least 15 Å across. One more wave was calculated, where the interpolation was imaginary.", "For the interpolation, each force constant, apart from the dipoles' part, which is summed by Ewald's method, is shared among its pair's periodic images, with weights that fall as the seventh power of their distance, and the shares are then adjusted to meet Born and Huang's conditions of rotational invariance and zero stress. That leaves the modes at the superlattice's own wavevectors as they were calculated.", "Calculated apart, the lowest mode is 10i cm⁻¹ at q = (0, 0, 1/5), where the interpolation gives 8i.", "It isn't settled whether any mode is imaginary. The lowest calculated mode is 10i cm⁻¹ at q = (0, 0, 1/5). That mode's stiffness is within the calculation's noise of zero. It has 60% of its kinetic energy on W and 31% on O, and moves the atoms mostly along b. O moves furthest.", "The sums over the modes don't count as values, since they need every mode to be real, which is in doubt. With every imaginary mode taken as a real one of the same size, the sums over the zone give a mean frequency of 353 cm⁻¹, a zero-point energy of 65.6 meV per atom, and at 298 K an entropy of 20.2 and a heat capacity of 19.2 J/(K·mol of atoms). The lowest gap in the spectrum runs from 708 to 769 cm⁻¹.", "Its d or f orbitals are ordered, and how its modes split depends on which of their states the search found.", "The dispersion's lines are in the reciprocal axes of the conventional cell, and run from Γ up to the wave that doubles the primitive cell. A point with * is interpolated, which is least sure for the lowest branches, and can make a real mode imaginary, or an imaginary one real. At ζ = 0 the longitudinal modes have their shift for that direction. Here the interpolation may well make the lowest modes too soft. Only the lowest and the highest modes are listed, and … stands for the rest.", "The remaining notes are on the crystal's structure and ground state.", "The crystal's relaxation began in space group Pmn2_1 with 18 atoms in the primitive cell, and didn't keep that symmetry."]}, "run_times": {"this_property": ["Our DFT code, r²SCAN+U single point, 490 runs (spin-polarised): from 2.0 min (36 atoms, 128 k-points) to 15 min (72 atoms, 64 k-points) on 16 vCPUs (AMD EPYC), summing to 47 h.", "Our DFT code, r²SCAN+U single point, 54 runs (180 atoms, 32 k-points, spin-polarised): 13 to 19 min each on 32 vCPUs, summing to 14 h.", "Our DFT code, PBEsol+U single point, 2 runs (36 atoms, 3×3×3 k-mesh, spin-polarised): 69 to 73 s each on 4 vCPUs (AMD EPYC).", "Our DFT code, PBEsol+U single point (36 atoms, 100 k-points, spin-polarised): 1.9 min on 16 vCPUs (Intel Xeon).", "Our DFT code, PBEsol+U search for the lowest filling of the orbitals (36 atoms, 9 k-points, spin-polarised, light settings): 3.8 min on 4 vCPUs (AMD EPYC).", "Our DFT code, PBEsol+U relaxation (36 atoms, 3×3×3 k-mesh, spin-polarised, 8 steps): 68 s on 16 vCPUs (AMD EPYC).", "Our DFT code, PBEsol+U single point with band energies, 3 runs (36 atoms, 100 k-points, spin-polarised): from 56 s (bands at 15 k-points) to 83 s (bands at 46 k-points) on 16 vCPUs (AMD EPYC), summing to 3.4 min.", "Our DFT code, PBEsol+U DFPT permittivity and Born charges with their ground state (36 atoms, 60 k-points, 96-point k-mesh for the field's response in a reduced basis, spin-polarised): 12 min on 32 vCPUs (AMD EPYC).", "phonopy, phonon spectrum and thermal properties from given force constants (36 atoms): 15 s on 4 vCPUs (AMD EPYC).", "phonopy, phonon spectrum and thermal properties from given force constants (36 atoms): 1.7 min on 1 vCPU (Intel Xeon).", "phonopy, phonon density of states from given force constants (36 atoms): 26 s on 1 vCPU (Intel Xeon).", "phonopy, phonon dispersion from given force constants (36 atoms): 1 s on 1 vCPU (Intel Xeon).", "Together these used 1206 vCPU-hours."]}}